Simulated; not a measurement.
{"formula": "Ti3GeO8", "space_group": "C222", "property": "point defect", "of": {"defect": "Ti vacancy", "site": ["Ti", "4k", 0.25, 0.25, 0.7498]}, "method": {"name": "HSE06 supercell at one k-point, with the atoms held where r²SCAN left them after a search in PBEsol, and corrected for its size", "program": "VASP 6.6.1, with our DFT code for the band gap and the permittivities, and pydefect 0.10.1 for the correction", "known_error": "This sort of defect wasn't checked systematically, but donors' levels deeper than 0.1 eV were 0.3 eV from measured ones on average, and anion vacancies' 0.5 eV."}, "notes": ["Each charge's spin was chosen at a k-point that splits degenerate levels, and in PBEsol unless another came close there, so a higher one may be the true one. Only the nearest neighbours are listed, so longer bonds may be left out.", "In such a compound of Ti, HSE06's gap may be too wide as well as too narrow, and the levels' depths err with it.", "The remaining notes are on the crystal's structure and ground state.", "The gap in r²SCAN is typically 20 to 30% too narrow, by our tests."], "caution": "Some of these results are doubtful; see the notes after them.", "values": {"host_band_gap_eV": 3.96, "stable_charges": null, "transition_levels": [{"charges": "+4/+3", "above_valence_band_eV": null, "below_conduction_band_eV": null}, {"charges": "+3/+1", "above_valence_band_eV": null, "below_conduction_band_eV": null}, {"charges": "+1/0", "above_valence_band_eV": 1.35, "below_conduction_band_eV": 2.61}, {"charges": "0/-4", "above_valence_band_eV": 1.9, "below_conduction_band_eV": 2.06}]}, "structure": {"cell": {"a": 5.296, "b": 9.565, "c": 5.297}, "sites": [["Ti", "2a", 0, 0, 0], ["Ti", "4k", 0.25, 0.25, 0.7498], ["Ge", "2c", 0.5, 0, 0.5], ["O", "4g", 0, 0.2047, 0], ["O", "4h", 0, 0.301, 0.5], ["O", "8l", 0.2472, 0.4593, 0.7456]], "relaxed_in": "r²SCAN", "starting_structure": "a calculated one from the Alexandria database"}, "ground_state": {"method": "r²SCAN", "program": "our DFT code", "energy_above_hull_meV_per_atom": 30, "magnetic_order": "none"}, "notes_on_the_results": {"notes": ["Charges from +4 to −4 were calculated, in a supercell of 72 atoms whose images lie 9.6 Å apart. There, at one mean-value k-point, away from Γ, VASP relaxed 81 defect structures with PBEsol, and then, with r²SCAN, the best at each charge that the defect held. A relaxation stops, often at its first step in the second functional, once it is predicted to gain under 4 meV more in the first or 8 meV in the second, and that gain is counted. One that runs out of steps may have up to 50 meV left. The size correction (after Kumagai and Oba) uses a static permittivity of 21 to 34 by axis. Of two sites it is on the one that is lowest at a charge of −4, by 0.70 eV in PBEsol. Its other charges were started only there, and on another site its levels may differ.", "VASP then ran HSE06 on nine of the defect's structures and on the perfect cell, with the atoms held. Those are the states that were stable in r²SCAN or might become so, and the hybrid hasn't tested any other charge. The valence-band top is the perfect cell's highest level, moved by r²SCAN's step from its k-point to the true top, and the gap of 4.0 eV is HSE06's by our DFT code.", "The study in r²SCAN has these doubts. At a charge of +3, but for the move of the valence-band top to HSE06's, holes are bound hardly more deeply than in the perfect crystal, if at all, and may lie on the host. So that charge isn't counted. The closed shell at a charge of +2 came out unstable beside a stable open one, from whose structure it wasn't started. So a lower form or spin of it may have been missed, and its energy and levels aren't settled. Whether a charge more positive than +2 is stable isn't known, since that turns on an energy that this method can't give. The hybrid ran only on its structures, so a level beside a charge of +3 and +2 isn't settled here either.", "A hybrid can put a charge's structures and spins in another order than r²SCAN does, and tends to favour bonds between anions. So any other one that r²SCAN had relaxed was to be repeated too, if by r²SCAN's differences of energy it would come within 0.2 eV of being stable in HSE06, or within 0.8 eV where it has more such bonds than r²SCAN's choice. That added two runs, at a charge of +3 and 0. For the charge of +3, another structure lies 0.53 eV below the first one that HSE06 ran, and takes its place. r²SCAN had put it 0.07 eV above its own choice.", "As the Fermi level rises through the gap, the defect's charge seems to go from +4 to +3, then +1, then 0, then −4. (+4/+3) isn't settled, and came out 0.24 eV above the valence-band top and 3.72 eV below the conduction-band bottom. (+3/+1) isn't settled, and came out 0.96 eV above the valence-band top and 3.00 eV below the conduction-band bottom. It takes more than one electron at once (negative U), and there the charge +2 lies 1.17 eV higher. (+1/0) lies 1.35 eV above the valence-band top and 2.61 eV below the conduction-band bottom. (0/−4) lies 1.90 eV above the valence-band top and 2.06 eV below the conduction-band bottom. It takes more than one electron at once (negative U), and there the charge −1 lies 0.06 eV higher, −2 lies 0.94 eV higher and −3 lies 0.45 eV higher.", "At a charge of −4, its 6 nearest O (at first 1.92 to 2.00 Å away) move by up to 0.4 Å outwards. At a charge of 0, with two unpaired electrons and 92% of the atoms' spin on two O, its 6 nearest O (at first 1.92 to 2.00 Å away) move by up to 0.2 Å outwards and 0.5 Å inwards, and two O have formed a bond of 1.22 Å. At a charge of +1, with one unpaired electron and 87% of the atoms' spin on two O, one O atom nearby moves 1.3 Å, and then has 2 O at 1.27 to 1.45 Å, while one other O atom moves 0.6 Å. At a charge of +3, with one unpaired electron and 92% of the atoms' spin on two O, one O atom nearby moves 3.0 Å, into the empty site, and then has 2 O at 1.35 to 1.59 Å, and 4 atoms have between them formed 2 O–O bonds of 1.32 to 1.35 Å. At a charge of +4, one O atom nearby moves 1.8 Å, and then has 1 O at 1.45 Å, while 3 other O atoms move 1.1 Å, and 6 atoms have between them formed 3 O–O bonds of 1.30 to 1.45 Å.", "At a charge of 0, HSE06 leaves a force of 1.8 eV/Å, net of any in the perfect cell, on an atom, so that state might gain up to some tenths of an eV by relaxing.", "At a charge of −2 or above, the vacancy's holes can bond the anions around it in many ways. So further starting structures brought those anions together, or moved one towards the empty site. The most promising new structures, if any, were also relaxed in r²SCAN, and count where it finds them clearly lower. A still lower one isn't ruled out. That near the valence-band top, and at so high a charge, (+4/+3) may not lie in the gap at all, given the error of the correction for the cell's size."]}, "run_times": {"this_property": ["Our DFT code, r²SCAN single point (12 atoms, 72 k-points): 13 s on 4 vCPUs (Intel Xeon Platinum 8259CL).", "Our DFT code, HSE06 single point with band energies (12 atoms, 90 k-points, bands at 4 k-points): 68 s on 16 vCPUs (AMD EPYC).", "Our DFT code, r²SCAN single point with band energies (12 atoms, 162 k-points, bands at 4 k-points): 10 s on 4 vCPUs (AMD EPYC 9R45).", "Our DFT code, r²SCAN DFPT Γ-point phonons, permittivity and Born charges with their ground state (12 atoms, 5×5×5 k-mesh, further k-points of its own for the field's response): 3.0 min on 4 vCPUs (Intel Xeon Platinum 8488C).", "pydefect, finite-size charge corrections, 86 runs: 2 to 4 s each on 4 vCPUs, summing to 3.2 min.", "Its runs, timed or not, include those on the perfect crystal, and the semilocal search for the defect's structures."]}}